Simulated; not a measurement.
{"formula": "Tl2Sr(SeO4)2", "space_group": "R-3m", "property": "Seebeck coefficient against doping and temperature", "of": {"carriers": "electrons"}, "method": {"name": "Boltzmann equation at a constant relaxation time, on HSE06's bands with spin–orbit coupling, as our own script fitted them to its levels and r²SCAN's", "program": "The DFT code and BoltzTraP2 26.3.1", "known_error": "In our only tests with gaps over 1 eV in r²SCAN, on three oxides and TiCoSb, whose gaps reach 2.2 eV, it fell short of all 14 measured coefficients, typically by a third."}, "notes": ["BoltzTraP2 interpolated the bands from 248 k-points that symmetry leaves distinct, and misses further points near the edges by about 1 meV.", "Each mass is that of one parabolic band with as many electrons and the same conductivity or Seebeck coefficient.", "The values without an axis are for grains of all orientations side by side.", "While one sign of carrier conducts, the coefficient depends on how the relaxation time changes with energy, and not on its length. The second set of values has scattering in proportion to the density of states, which in doped crystals missed measurements by more, nearly always falling short, and sometimes had the wrong sign.", "Doping only moves the Fermi level in the static crystal's bands, which is crude at 10²¹ per cm³. Phonon drag and polarons are left out, and whether the crystal can be so doped or so heated isn't calculated.", "The remaining notes are on the crystal's structure and ground state.", "The gap in r²SCAN is typically 20 to 30% too narrow, by our tests."], "caution": "Some of these results are doubtful; see the notes after them.", "structure": {"cell": {"a": 5.749, "c": 22.287}, "sites": [["Tl", "6c", 0, 0, 0.2017], ["Sr", "3a", 0, 0, 0], ["Se", "6c", 0, 0, 0.3954], ["O", "6c", 0, 0, 0.3216], ["O", "18h", 0.1566, 0.8434, 0.5802]], "relaxed_in": "r²SCAN", "starting_structure": "a calculated one from the Materials Cloud three-dimensional crystals database, as copied in the data set Massive Atomic Diversity"}, "values": {"net_doping_per_cm3": [1e+18, 1e+19, 1e+20, 1e+21], "seebeck_coefficient_microvolt_per_K": {"300 K": [-532, -334, -148, -68], "600 K": [-629, -431, -241, -110], "900 K": [-696, -499, -305, -139]}, "seebeck_coefficient_with_scattering_by_density_of_states_microvolt_per_K": {"300 K": [-498, -301, -117, 28], "600 K": [-568, -370, -175, -12], "900 K": [-618, -419, -223, -53]}, "seebeck_coefficient_by_axis_microvolt_per_K": {"a": {"300 K": [-550, -352, -165, -95], "600 K": [-665, -468, -278, -135], "900 K": [-732, -534, -338, -159]}, "c": {"300 K": [-526, -328, -141, -44], "600 K": [-611, -413, -221, -87], "900 K": [-674, -476, -282, -122]}}, "conductivity_over_relaxation_time_1e18_per_ohm_m_s": {"300 K": [0.032, 0.32, 3.2, 26], "600 K": [0.03, 0.3, 2.9, 24], "900 K": [0.025, 0.25, 2.5, 20]}, "conductivity_over_relaxation_time_by_axis_1e18_per_ohm_m_s": {"a": {"300 K": [0.012, 0.13, 1.4, 18], "600 K": [0.015, 0.15, 1.5, 17], "900 K": [0.015, 0.15, 1.5, 15]}, "c": {"300 K": [0.07, 0.69, 6.8, 42], "600 K": [0.06, 0.6, 5.8, 37], "900 K": [0.047, 0.47, 4.5, 32]}}, "fermi_level_above_the_conduction_band_bottom_eV": {"300 K": [-0.1, -0.04, 0.04, 0.23], "600 K": [-0.25, -0.13, 0.0, 0.2], "900 K": [-0.44, -0.25, -0.07, 0.16]}, "conductivity_mass_in_electron_masses": {"300 K": [0.89, 0.89, 0.89, 1.1], "600 K": [0.95, 0.95, 0.96, 1.2], "900 K": [1.1, 1.1, 1.1, 1.4]}, "seebeck_mass_in_electron_masses": {"300 K": [1.3, 1.3, 1.3, 2.3], "600 K": [1.4, 1.4, 1.5, 2.0], "900 K": [1.6, 1.6, 1.6, 1.8]}, "highest_power_factor_over_relaxation_time_1e10_W_per_m_K2_s": {"300 K": 12, "600 K": 28, "900 K": 40}, "doping_at_that_power_factor_per_cm3": {"300 K": 1e+21, "600 K": 1e+21, "900 K": 8e+20}, "seebeck_coefficient_at_that_power_factor_microvolt_per_K": {"300 K": -68, "600 K": -110, "900 K": -152}, "with_a_coefficient_of_at_least_100_microvolt_per_K": {"highest_power_factor_over_relaxation_time_1e10_W_per_m_K2_s": {"300 K": 6.9}, "doping_at_that_power_factor_per_cm3": {"300 K": 1e+20}, "seebeck_coefficient_at_that_power_factor_microvolt_per_K": {"300 K": -142}}, "gap_of_these_bands_eV": 5.04}, "ground_state": {"method": "r²SCAN", "program": "dft", "energy_above_hull_meV_per_atom": 0, "magnetic_order": "none"}, "notes_on_the_results": {"notes": ["The bands are r²SCAN's, corrected by a fit to HSE06's own levels at 47 k-points. Near the edges the fit misses a point that is left out of it by about 18 meV, on average.", "The bands have a gap of 5.04 eV, against a gap of 4.17 eV in r²SCAN with spin–orbit coupling.", "Within 0.3 eV of their bottom, the conduction bands have minima at the zone-boundary point k = (0, 0, 1.5) (one valley) and at a point near k = (0.32, 0.35, 0.56) (2 valleys, 0.23 eV higher). Here k is in the reciprocal axes of the conventional cell. Near the valence band's top the fit misses one of HSE06's own levels by 57 meV. Valleys with a barrier of under 15 meV between them count as one.", "The highest power factor is sought among the dopings of 10¹⁷ to 10²¹ per cm³ that give the coefficient the carriers' own sign, and leave the Fermi level within 0.5 eV of the gap. At 300 and 600 K it is still rising at one of those limits. At 300 K its coefficient is under 100 μV/K in size, so the carriers' own conduction of heat would leave a poor thermoelectric."]}, "run_times": {"this_property": ["r²SCAN+SOC single point with band energies, 7 runs (13 atoms, 49 k-points): from 7 s (bands at 5 k-points) to 25 s (bands at 52 k-points) on 16 vCPUs (Intel Xeon), summing to 2.0 min.", "Gaussian-process model of a hybrid's correction to the bands, 4 runs: 2 s each on 4 vCPUs, summing to 8 s.", "HSE06+SOC single point with band energies, 3 runs (13 atoms, 25 k-points, light settings): from 1.8 min to 5.3 min (both of those: bands at 12 k-points) on 16 vCPUs (Intel Xeon), summing to 9.8 min.", "BoltzTraP2, band interpolation and Boltzmann transport (13 atoms, 10 bands, 248 irreducible k-points): 6 s on 4 vCPUs (Intel Xeon).", "BoltzTraP2, band interpolation and search for valleys (13 atoms, 10 bands, 248 irreducible k-points): 2 s on 4 vCPUs (Intel Xeon).", "Together these used 3.2 vCPU-hours."]}}